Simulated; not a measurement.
{"formula": "CaFe2Sb2(PO4)6", "space_group": "R-3", "property": "surface energy and band edges", "of": {"face": "(1 0 -1 1)", "terminations": ["O, with O at 0.13 Å, half a plane of O at 0.42 Å and P at 0.95 Å beneath it as cut", "half a plane of O, with Fe at 0.22 Å and O at 0.60 Å beneath it as cut"]}, "method": {"name": "r²SCAN+U (U = 2.5 eV on Fe) on a slab, with HSE06 for the band edges that are marked so", "program": "dft"}, "notes": ["The cut isn't flat, but goes round some atoms.", "The cut breaks 6.2 Fe–O (1.94 to 2.07 Å), 3.1 Ca–O (2.43 Å) and 3.1 Sb–O (1.95 to 1.97 Å) bonds per nm², besides 3.1 Ca–O (3.25 Å) contacts, for the two new faces together.", "The slab's two sides differ, so its energy and stress are their means, and any pair of numbers is in the order of the terminations.", "With a U, the d or f electrons at a face may have several states, and no other was sought.", "The slab is bare and stoichiometric. A learned potential (PET-OMat) chose its cut and starting positions, from which r²SCAN+U relaxed it, with its middle held.", "The values leave out spin–orbit coupling.", "The remaining notes are on the crystal's structure and ground state.", "In our tests on oxides, the gap in r²SCAN with a U missed measured ones by 0.5 eV on average, and was about as often too wide as too narrow.", "r²SCAN+U can choose the wrong magnetic order, or give one to a crystal that really has none."], "caution": "Some of these results are doubtful; see the notes after them.", "structure": {"cell": {"a": 8.283, "c": 22.412}, "sites": [["Ca", "3a", 0, 0, 0], ["Fe", "6c", 0, 0, 0.147], ["Sb", "6c", 0, 0, 0.351], ["P", "18f", 0.0028, 0.2924, 0.7498], ["O", "18f", 0.0087, 0.8055, 0.1928], ["O", "18f", 0.0337, 0.1985, 0.0843], ["O", "18f", 0.0828, 0.2255, 0.6978], ["O", "18f", 0.0873, 0.2219, 0.4008]], "relaxed_in": "r²SCAN+U (U = 2.5 eV on Fe)", "starting_structure": "a calculated one from the Materials Project", "slab": {"atoms": 105, "thickness_A": 20.5, "surface_cell": {"a": 8.28, "b": 8.87, "gamma": 117.8}}}, "values": {"mean_surface_energy_J_per_m2": null, "ionisation_energy_eV": null, "electron_affinity_eV": null}, "ground_state": {"method": "r²SCAN+U", "program": "dft", "energy_above_hull_meV_per_atom": 0, "magnetic_order": "antiferromagnetic"}, "notes_on_the_results": {"notes": ["The slab, or the cell that it's set against, may not have kept the crystal's state of spins and orbitals, since the slab has under a quarter of that cell's gap. So its figures are unreliable, and none is given as a value."], "on_the_method": {"known_error": "None applies, since it gives no value."}}, "run_times": {"this_property": ["The learned potential PET-OMat, first guess at the structure, which DFT may not use (35 atoms): 20 s on 4 vCPUs (AMD EPYC).", "The learned potential PET-OMat, screening and relaxations of candidate slabs, 6 runs: from 7 s (at most 96 atoms) to 22 min (at most 200 atoms, 12 faces) on 16 vCPUs (AMD EPYC), summing to 43 min.", "r²SCAN+U relaxation in a fixed cell, 6 runs (spin-polarised, cell with vacuum): from 73 s (70 atoms, 4 k-points, 10 steps) to 16 min (175 atoms, 6 k-points, 11 steps) on 16 vCPUs, summing to 35 min.", "r²SCAN+U single point, 3 runs (spin-polarised): from 1.8 min (70 atoms, 9 k-points, cell with vacuum) to 2.8 min (35 atoms, 96 k-points) on 4 vCPUs, summing to 6.8 min.", "r²SCAN+U single point, 15 runs (spin-polarised): from 34 s (70 atoms, 4 k-points, cell with vacuum) to 27 min (105 atoms, 49 k-points, cell with vacuum) on 16 vCPUs, summing to 78 min.", "r²SCAN+U single point with band energies, 3 runs (spin-polarised, cell with vacuum): from 2.4 min (105 atoms, 9 k-points, bands at 8 k-points) to 27 min (175 atoms, 12 k-points, bands at 17 k-points) on 16 vCPUs (Intel Xeon), summing to 39 min.", "r²SCAN+U single point with band energies (35 atoms, 16 k-points, bands at 1 k-point, spin-polarised): 51 s on 4 vCPUs (Intel Xeon).", "HSE06 single point with band energies (35 atoms, 16 k-points, bands at 1 k-point, spin-polarised): 1.8 min on 16 vCPUs (Intel Xeon).", "HSE06 single point, 3 runs (4 k-points, spin-polarised, cell with vacuum): from 3.8 min (70 atoms) to 12 min (105 atoms) on 16 vCPUs (Intel Xeon), summing to 22 min.", "Together these used 59 vCPU-hours.", "These runs were for 4 cuts of its faces together."]}}